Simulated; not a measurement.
{"formula": "Lu4Zr3O12", "space_group": "P1", "property": "electronic permittivity and Born charges", "method": {"name": "HSE06 perturbation theory, with the ions held, on the structure from r²SCAN", "program": "dft", "known_error": "In our tests of HSE06 on 19 crystals without moments, the electronic permittivity was typically 2% from the measured one, and at worst 35% too low."}, "notes": ["Those differ slightly, which adds to the error of any difference between the runs, and can by itself fail a check.", "The indices and the reflectance, at normal incidence, hold well below the gap and above the vibrations, and the polarisability is by Clausius and Mossotti's relation. A single permittivity is a mean over directions, and the single index and the reflectance follow from the mean electronic permittivity. The principal indices are listed lowest first, and the birefringence is their spread.", "Tensors have x along a and y in the plane of a and b, and a Born tensor is that of the atom at its site's listed position, with a row for each direction of the field. An element's sites are numbered in the structure's order.", "The structure's stability wasn't tested in HSE06.", "The remaining notes are on the crystal's structure and ground state.", "The gap in r²SCAN is typically 20 to 30% too narrow, by our tests."], "caution": "Some of these results are doubtful; see the notes after them.", "values": {"electronic_permittivity": 4.06, "refractive_index": 2.01, "principal_refractive_indices": [1.989, 2.024, 2.031], "birefringence": 0.042, "reflectance_below_the_gap": 0.113, "electronic_polarisability_Å3_per_formula_unit": 29.0, "electronic_permittivity_tensor": [[4.09, -0.02, -0.03], [-0.02, 4.06, -0.08], [-0.03, -0.08, 4.03]], "born_charges_e": [{"site": "Lu1", "mean": 3.68, "tensor": [[3.45, 0.03, 0.24], [-0.21, 3.64, -0.02], [0.21, -0.11, 3.96]]}, {"site": "Lu2", "mean": 3.76, "tensor": [[3.6, -0.08, -0.19], [-0.1, 3.92, 0.26], [-0.14, 0.25, 3.78]]}, {"site": "Lu3", "mean": 3.7, "tensor": [[3.66, 0.27, -0.2], [0.43, 3.5, 0.03], [-0.12, -0.08, 3.92]]}, {"site": "Lu4", "mean": 3.68, "tensor": [[3.79, 0, -0.15], [-0.2, 3.8, 0.17], [-0.01, 0.24, 3.47]]}, {"site": "Zr1", "mean": 5.05, "tensor": [[5.35, 0.38, -0.01], [0.33, 5.05, -0.09], [0.13, -0.29, 4.75]]}, {"site": "Zr2", "mean": 5.37, "tensor": [[5.71, -0.6, -0.44], [-0.33, 5.43, -0.9], [-0.56, -0.5, 4.99]]}, {"site": "Zr3", "mean": 5.12, "tensor": [[5.14, -0.04, 0.52], [0.03, 4.94, -0.21], [0.28, -0.23, 5.27]]}, {"site": "O1", "mean": -2.6, "tensor": [[-3.33, -0.8, -0.23], [-0.86, -2.14, -0.12], [-0.26, -0.14, -2.32]]}, {"site": "O2", "mean": -2.51, "tensor": [[-2.18, 0.14, -0.18], [0.18, -2.82, 0.59], [-0.07, 0.65, -2.53]]}, {"site": "O3", "mean": -2.52, "tensor": [[-1.95, 0.33, -0.3], [0.31, -2.8, 0.28], [-0.27, 0.3, -2.81]]}, {"site": "O4", "mean": -2.5, "tensor": [[-2.3, 0.24, 0.06], [0.33, -2.96, -0.32], [0.13, -0.48, -2.23]]}, {"site": "O5", "mean": -2.57, "tensor": [[-2.77, 0.05, 0.04], [0.03, -2.92, -0.67], [0.04, -0.74, -2.03]]}, {"site": "O6", "mean": -2.52, "tensor": [[-1.99, 0.14, -0.36], [0.1, -2.37, 0.27], [-0.33, 0.34, -3.2]]}, {"site": "O7", "mean": -2.5, "tensor": [[-2.72, -0.12, -0.18], [0.06, -2.6, -0.03], [-0.04, 0.06, -2.18]]}, {"site": "O8", "mean": -2.5, "tensor": [[-3.04, -0.28, 0.11], [-0.35, -2.3, 0.02], [0.04, -0.07, -2.17]]}, {"site": "O9", "mean": -2.54, "tensor": [[-2.14, -0.14, 0.35], [-0.21, -2.47, 0.51], [0.32, 0.54, -3.0]]}, {"site": "O10", "mean": -2.55, "tensor": [[-2.6, 0.2, 0.29], [0.19, -2.24, 0.34], [0.1, 0.21, -2.79]]}, {"site": "O11", "mean": -2.58, "tensor": [[-3.37, 0.48, 0.49], [0.51, -2.2, -0.02], [0.46, -0.09, -2.17]]}, {"site": "O12", "mean": -2.48, "tensor": [[-2.31, -0.2, 0.14], [-0.24, -2.45, -0.09], [0.07, 0.15, -2.68]]}]}, "structure": {"cell": {"a": 6.299, "b": 6.316, "c": 6.323, "alpha": 99.11, "beta": 99.59, "gamma": 99.35}, "sites": [["Lu", "1a", 0, 0, 0], ["Lu", "1a", 0.0888, 0.5499, 0.2497], ["Lu", "1a", 0.5334, 0.2961, 0.1751], ["Lu", "1a", 0.7014, 0.8251, 0.469], ["Zr", "1a", 0.2505, 0.0791, 0.5487], ["Zr", "1a", 0.3924, 0.6916, 0.8607], ["Zr", "1a", 0.7807, 0.3843, 0.7216], ["O", "1a", 0.0733, 0.5954, 0.9026], ["O", "1a", 0.2138, 0.256, 0.2942], ["O", "1a", 0.3155, 0.7618, 0.544], ["O", "1a", 0.3358, 0.0069, 0.9359], ["O", "1a", 0.4482, 0.3698, 0.7642], ["O", "1a", 0.4697, 0.6304, 0.1752], ["O", "1a", 0.5707, 0.1211, 0.4586], ["O", "1a", 0.7136, 0.7542, 0.8036], ["O", "1a", 0.817, 0.5025, 0.442], ["O", "1a", 0.8163, 0.2733, 0.0268], ["O", "1a", 0.9744, 0.125, 0.6782], ["O", "1a", 0.9806, 0.8699, 0.2945]], "relaxed_in": "r²SCAN", "starting_structure": "a guess, made by putting other elements into another crystal's structure, and relaxing or resizing it with learned potentials"}, "ground_state": {"method": "r²SCAN", "program": "dft", "energy_above_hull_meV_per_atom": 0, "magnetic_order": "none"}, "notes_on_the_results": {"notes": ["The field's k-mesh was a little too coarse. So HSE06's response is corrected by two thirds of the change that r²SCAN shows from that mesh to a converged one, since HSE06's electronic permittivity changed by about that share in our tests. Uncorrected, the mean electronic permittivity is 4.04."]}, "run_times": {"this_property": ["HSE06 single point (19 atoms, 18 k-points): 39 s on 16 vCPUs (AMD EPYC).", "HSE06 DFPT permittivity and Born charges with their ground state (19 atoms, 18 k-points): 10 min on 16 vCPUs (AMD EPYC).", "r²SCAN DFPT permittivity and Born charges with their ground state (19 atoms, 18 k-points): 87 s on 16 vCPUs (AMD EPYC).", "r²SCAN DFPT permittivity and Born charges with their ground state (19 atoms, 48 k-points, further k-points of its own for the field's response): 25 s on 16 vCPUs (AMD EPYC).", "Together these used 3.4 vCPU-hours."]}}